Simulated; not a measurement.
{"step": "SiCl(CH3)3* → SiCl(CH3)2* + CH3*", "face": "W(110)", "about": "Part of a network of reactions for the thermal atomic layer deposition of W on itself. The slab was cut from the crystal at rev-vdW-DF2's lattice (a = 3.172 Å), and is 6.7 Å thick, with its lowest 50% of atoms held. In rev-vdW-DF2's tests of this slab with Cl, CO and an adatom, a finer k-mesh than the energies' moved an energy of adsorption by up to 0.04 eV (2.1%), a wider cell (where the site was the same) by 0.010 eV (0.5%), and more held layers by 0.02 eV (0.8%), where the percentages are of those energies' mean size.", "method": "Plane-wave PAW DFT in our DFT code. rev-vdW-DF2 made the structures and vibrations, from starts that learned potentials proposed, and r²SCAN+rVV10, optB88-vdW and RPBE are single points on those structures. optB88-vdW is close kin to rev-vdW-DF2, so their agreement shows little, and RPBE has no dispersion, so it binds large fragments too weakly. A star marks what is adsorbed. Each fragment is alone in its cell on a clean face, where a film that grows is crowded and rough. Energies are electronic, with no zero-point energy unless they say so. The slab is W64, with its lowest 32 atoms held, in a cell of 1.14 nm² by 27.5 Å, with a dipole correction. Its k-mesh is 3×3 for structures and 3×3 for energies, which are extrapolated from a Gaussian smearing of 0.2 eV. Each energy had a search for lower electronic states. rev-vdW-DF2's also tested for a magnet, and the other methods have spin only where it found one. Wavenumbers are with the slab held still, so by the reduced mass the stretch of a bond to one of its atoms is too low, by up to about half where that atom is much the lighter. Reactants and products are each at their lowest found, and apart, from runs that aren't among those timed here. For a metal complex that any cycle doses, a whole silane, H2, O2, O3 and N2O, that is only among the forms in which it lands from the gas. Free molecules and solids were relaxed in rev-vdW-DF2 too, in cells and meshes of their own, and each method has one cutoff for them and the slab. Atoms count as bonded within 1.22 times the sum of their covalent radii plus 0.1 Å, and hollows of different stacking aren't told apart.", "search": "The learned potential PET-MAD began 36 scans and 80 guesses with the bonds half made, and refined the lowest. Another learned potential climbed from 32 copies of the lowest tops. DFT tried 3 of the lowest paths, and a lower one may exist. Moves between sites and conformers are taken to be faster than the step. One calculator jumped between all these structures, which is the likely cause of any warning on its trajectory's energy.", "known_errors": ["Against 15 barriers of small molecules on Ru, Rh, Ir and NiAl, derived from measurements (three are those of functionals that match molecular beams, one of them RPBE), the mean absolute error was 0.41 eV (46% of the mean size) in rev-vdW-DF2, 0.50 (55%) in r²SCAN+rVV10, 0.35 (39%) in optB88-vdW and 0.16 (18%) in RPBE. On average rev-vdW-DF2 put the 7 from the gas 0.56 eV (77%) too low, the 5 splittings on the surface 0.29 eV (31%) too low and the 3 recombinations 0.28 eV (22%) too high. In rev-vdW-DF2, 29 differences between them of over 0.2 eV (0.87 on average) were 58% off, and 86% had the right sign. So rev-vdW-DF2 missed our pass mark (0.2 eV and 25%, with differences under 50% off and 85% right in sign). RPBE met it. Trends between faces are barely tested. No measured case had a halogen, a precursor or a large ligand, or was on Mo or a silicide.", "A random 162 steps were searched again on PET-MAD alone, about three times as hard and from another seed. In rev-vdW-DF2 its top was over 0.1 eV lower (about 14% of a typical barrier) in 24, and that much higher in 11. Only 10 of the lower ones were converged saddles that lead to the products, and those were at most 0.5 eV lower.", "As a test of the program alone, VASP made r²SCAN+rVV10 single points on the same structures for 1099 steps of smaller fragments without spin. Its barriers differed from our DFT code's by a mean 0.004 eV (0.6% of their mean size), and by at most 0.03."], "outcome": "On the lowest proposed path DFT couldn't converge this step's saddle, so the barrier is only an estimate, which may be too high or too low. The top is no stationary point: DFT relaxed it with its reacting coordinates held where PET-MAD's path was highest, and with springs on any other bond within the adsorbate that was about to part. Its distances from the slab were held too, as a first relaxation slid away from that point or was otherwise unsound. ", "reaction_energy_eV": {"rev-vdW-DF2": -1.29, "r²SCAN+rVV10": -1.56, "optB88-vdW": -1.04, "RPBE": -0.73, "range": "0.83 eV, 72% of their mean size (0.52 eV without RPBE)", "signs": "agree"}, "in_rev-vdW-DF2": {"apart": {"SiCl(CH3)3*": "Cl to 1 W", "CH3*": "C to 3 W", "SiCl(CH3)2*": "Si to 3 W; Cl to 1 W"}, "at_the_top": {"bonds_to_the_slab_Å": {"C10–W(s)": [2.57], "H13–W(s)": [1.96], "Cl14–W(s)": [2.53]}, "own_bonds_Å": {"C1–Si5": 1.86, "Si5–C6": 1.88, "Si5–C10": 1.93, "C10–H13": 1.16, "Si5–Cl14": 2.15}, "bader_charge_e": -0.17, "bader_charges_e": {"C1": -0.75, "Si5": 2.68, "C6": -0.69, "C10": -0.81, "Cl14": -0.75}, "work_function_eV": {"clean": 5.02, "with_it": 3.97}, "d_band_centre_of_the_bonded_atoms_when_clean_eV": 0.0, "largest_move_of_a_slab_atom_Å": 0.16, "wavenumbers_cm-1": "54i 40i 39 65 75 95 146 176 192 197 217 252 253 302 389 569 644 655 680 733 762 787 816 887 1196 1243 1259 1313 1336 1375 1408 1414 1509 2191 2817 2894 2931 2940 3002 3006 3012 3017"}}, "notes": ["SiCl(CH3)3* is taken as it lands from the gas, with no full bond from its Si to the slab. A form with one may be much lower, and may be the one in which it lands on another face.", "Past the top further bonds part, to give Si(CH3)2* + CH3* + Cl*, so the path doesn't end at the equation's products, and any backward rate follows only from detailed balance.", "In RPBE the reactant lies above the free molecule at this structure, so that method's rates here mean little."], "run_times": ["a search for a fragment's poses with the learned potential PET-MAD (78 atoms): 316 s on 16 vCPUs (AMD EPYC).", "a search for a step's saddles with the learned potential PET-MAD (78 atoms): 2,068 s on 16 vCPUs (AMD EPYC).", "rev-vdW-DF2 search for a saddle and its ends in our DFT code, with the learned potential PET-MAD choosing the steps, 3 runs (78 atoms): 3,051 to 9,690 s each on 16 vCPUs (Intel Xeon).", "rev-vdW-DF2 relaxation of a slab in our DFT code (64 atoms): 78 s on 16 vCPUs (Intel Xeon).", "rev-vdW-DF2 single point on a slab in our DFT code, with a search for lower electronic states, 3 runs (64 to 78 atoms): 57 to 302 s each on 16 vCPUs (AMD EPYC, Intel Xeon).", "r²SCAN+rVV10 single point on a slab in our DFT code, with a search for lower electronic states, 2 runs (64 to 78 atoms): 206 to 232 s each on 16 vCPUs (AMD EPYC, Intel Xeon).", "optB88-vdW single point on a slab in our DFT code, with a search for lower electronic states, 2 runs (64 to 78 atoms): 48 to 60 s each on 16 vCPUs (AMD EPYC).", "RPBE single point on a slab in our DFT code, with a search for lower electronic states, 2 runs (64 to 78 atoms): 45 to 58 s each on 16 vCPUs (AMD EPYC, Intel Xeon).", "searches for saddles and their ends with a learned potential, and not DFT (78 atoms): 28 s on one shared H100.", "rev-vdW-DF2 relaxation of a held top in our DFT code, with the learned potential PET-MAD choosing the steps (78 atoms): 208 s on 16 vCPUs (Intel Xeon).", "rev-vdW-DF2 force constants of an adsorbate by finite differences in our DFT code, 3 runs (78 atoms): 715 to 3,065 s each on 16 vCPUs (AMD EPYC, Intel Xeon)."]}